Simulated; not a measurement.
{"formula": "K2CaZr(C2O4)4·8H2O", "space_group": "I-4", "property": "Pockels effect", "method": {"name": "r²SCAN perturbation theory for χ⁽²⁾, the Raman tensors and the Born charges, and r²SCAN+rVV10 finite displacements for the vibrations at Γ, in a clamped cell at 0 K and at low optical frequency", "program": "The DFT code, with our own scripts for combining those by Veithen, Gonze and Ghosez's formula", "known_error": "In our tests on ten bulk crystals with gaps over 1.5 eV in r²SCAN, a main entry was typically 16% from the measured one and 0.6 to 1.3 times it, but three or four times off against films of AlN and GaN, and other entries were rougher."}, "notes": ["r is in Voigt's notation, with x, y and z along a, b and c. Symmetry gives the entries that aren't listed, and all change sign in the inverted crystal.", "Each largest value is over all polarisations of the light and directions of the field. The field's sense, which isn't given, is the one that makes r positive, and its parts' signs follow that.", "A field E changes the refractive index n by −n³rE/2.", "The groups that contain hydrogen are held in one orientation here. In a real crystal such groups often turn or are disordered, which can average their share of the effect away.", "The remaining notes are on the crystal's structure and ground state.", "The gap in r²SCAN+rVV10 is typically 20 to 30% too narrow, by our tests."], "values": {"largest_r_pm_per_V": 0.65, "largest_n3r_pm_per_V": 2.41, "largest_n3r_over_the_permittivity_along_the_field_pm_per_V": 0.48, "of_the_largest_r": {"light_polarised": "at θ = 57° from z and φ = 1° from x", "field": "at θ = 51° from z and φ = 2° from x", "electrons_part_pm_per_V": 0.37, "ions_part_pm_per_V": 0.28, "clamped_permittivity_along_the_field": 5.11, "vibrations_that_give_most": [{"frequency_cm-1": 103, "part_pm_per_V": -0.32, "kinetic_energy": "49% on O, 38% on K and 11% on C"}, {"frequency_cm-1": 98, "part_pm_per_V": 0.32, "kinetic_energy": "71% on O and 18% on K"}]}, "of_the_largest_n3r_over_the_permittivity": {"light_polarised": "at θ = 62° from z and φ = 1° from x", "field": "at θ = 40° from z and φ = 3° from x", "refractive_index": 1.55, "r_pm_per_V": 0.64, "electrons_part_pm_per_V": 0.36, "ions_part_pm_per_V": 0.28, "clamped_permittivity_along_the_field": 5.0, "vibrations_that_give_most": [{"frequency_cm-1": 103, "part_pm_per_V": -0.24, "kinetic_energy": "49% on O, 38% on K and 11% on C"}, {"frequency_cm-1": 98, "part_pm_per_V": 0.24, "kinetic_energy": "71% on O and 18% on K"}]}, "r_pm_per_V": {"r13": -0.58, "r51": -0.55, "r41": -0.04, "r63": -0.03}, "electrons_parts_pm_per_V": {"r13": -0.32, "r51": -0.32, "r41": -0.05, "r63": -0.05}, "ions_parts_pm_per_V": {"r13": -0.27, "r51": -0.23, "r41": 0.01, "r63": 0.02}, "refractive_indices_for_light_polarised": {"across c": 1.551, "along c": 1.549}}, "structure": {"cell": {"a": 11.294, "c": 8.66}, "sites": [["K", "2a", 0, 0, 0], ["K", "2c", 0, 0.5, 0.25], ["Ca", "2b", 0, 0, 0.5], ["Zr", "2d", 0, 0.5, 0.75], ["H", "8g", 0.0911, 0.2459, 0.2624], ["H", "8g", 0.0917, 0.7413, 0.9906], ["H", "8g", 0.1684, 0.7499, 0.1394], ["H", "8g", 0.1678, 0.2509, 0.1123], ["C", "8g", 0.0015, 0.2782, 0.5465], ["C", "8g", 0.0072, 0.7685, 0.7122], ["O", "8g", 0.0035, 0.2062, 0.4386], ["O", "8g", 0.005, 0.687, 0.8154], ["O", "8g", 0.0066, 0.3899, 0.5367], ["O", "8g", 0.016, 0.8755, 0.7341], ["O", "8g", 0.1469, 0.2951, 0.2057], ["O", "8g", 0.1478, 0.792, 0.044]], "relaxed_in": "r²SCAN+rVV10", "starting_structure": "a measured one from the Crystallography Open Database"}, "ground_state": {"method": "r²SCAN+rVV10", "program": "dft", "energy_above_hull_meV_per_atom": 35, "magnetic_order": "none"}, "notes_on_the_results": {"notes": ["The electrons' response keeps r²SCAN's own gap, which is about 3.6 eV on its k-mesh, though a mesh can miss the band edges. The cell is clamped, as above its acoustic resonances, so the part that a piezoelectric strain adds is left out.", "An assumed error of 0.06 eV/Å² in the force constants could change the largest r by about 0.15 pm/V.", "The product n³r is largest for about the same light and field as r.", "An assumed error of 0.06 eV/Å² in the force constants could change the r in the largest n³r over the permittivity by about 0.13 pm/V."]}, "run_times": {"this_property": ["r²SCAN DFPT Raman tensors and χ⁽²⁾ with their ground state (52 atoms, 2×2×2 k-mesh, further k-points of its own for the field's response): 78 s on 16 vCPUs (Intel Xeon).", "r²SCAN+rVV10 finite-difference Γ-point phonons with their ground state (52 atoms, 3×3×3 k-mesh): 27 min on 16 vCPUs (Intel Xeon).", "r²SCAN DFPT permittivity and Born charges with their ground state (52 atoms, 3×3×3 k-mesh, further k-points of its own for the field's response): 12 s on 16 vCPUs (AMD EPYC).", "Together these used 7.5 vCPU-hours."]}}